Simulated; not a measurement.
{"formula": "La3Rh7Au2", "space_group": "R-3m", "property": "optical response and colour of a metal", "method": {"name": "r²SCAN", "program": "dft", "known_error": "In our tests on 21 metals, its reflectance near 633 nm missed the measured one by 4 percentage points in the median, but by 19 to 28 in copper, TiN and AuAl₂, and in an earlier test by 38 in VN."}, "notes": ["The spectrum is that of independent particles, without local fields or spin–orbit coupling. The free electrons' damping isn't calculated, but taken as 0.1 eV. The transitions between bands are smeared by 0.1 eV, and their lifetimes, which would smooth peaks and dips, are left out.", "A reflectance is a flat surface's at normal incidence, and the colour is that of its mirror reflection in daylight. They and ε are means over polarisations. The film is free-standing and has that mean ε, and the sunlight is AM1.5G. The sphere is far smaller than the wavelength, and a value for a range is a mean over photon energy.", "r²SCAN misplaces the f levels of La, so the transitions from or to them are unreliable.", "The lowest plasmon is taken as the first energy at which ε₁ rises through zero with an ε₂ under 2, or under 5 if that zero is sharp. The strongest peak of energy loss can lie far higher. Over 8 eV ε₁ often grazes zero, so the plasmon can be many eV wide, and another zero could have counted. Its energy hasn't been tested against measurement."], "structure": {"cell": {"a": 5.406, "c": 26.581}, "sites": [["La", "3a", 0, 0, 0], ["La", "6c", 0, 0, 0.1389], ["Rh", "3b", 0, 0, 0.5], ["Rh", "18h", 0.1652, 0.8348, 0.2478], ["Au", "6c", 0, 0, 0.3336]], "relaxed_in": "r²SCAN", "starting_structure": "a calculated one from the Alexandria database"}, "values": {"unscreened_plasma_energy_of_free_electrons_eV": 2.83, "least_unscreened_plasma_energy_over_polarisations_eV": 2.0, "polarisation_of_plasmon_and_onset": "across c", "lowest_plasmon_eV": 10.67, "interband_onset_eV": null, "reflectance_percent": {"450 nm": 54, "550 nm": 58, "633 nm": 62, "650 nm": 63}, "permittivity_at_633_nm": {"ε1": -7.7, "ε2": 23}, "interband_ε2": {"0.5 eV": 75, "0.75 eV": 65, "1 eV": 62, "1.25 eV": 48, "1.5 eV": 38, "2 eV": 22, "3 eV": 17, "5 eV": 8.4}, "plasmonic_quality_−ε1/ε2_at_633_nm": 0.33, "colour_CIELAB": {"L*": 81, "a*": 1, "b*": 4, "C*": 4}, "sunlight_absorbed_by_an_opaque_piece_percent": 37, "daylight_through_a_10_nm_film_percent": 21, "width_of_hyperbolic_range_eV": 0.0, "absorption_of_a_small_sphere_in_water_um2_per_um3": {"400 to 700 nm": 14, "700 to 1350 nm": 3.5}, "mean_interband_ε2_from_800_to_2500_nm": 57}, "ground_state": {"method": "r²SCAN", "program": "dft", "energy_above_hull_meV_per_atom": 0, "magnetic_order": "none"}, "notes_on_the_results": {"notes": ["The free electrons' plasma energy is 2.83 eV (3.2 across c and 2.0 along c). The plasmon is given for light polarised across c, where the crystal conducts best. That polarisation's ε₁ first rises through zero at 0.79 eV, but with an ε₂ of 57 that is too damped to count as a plasmon. The lowest zero that is sharp, or has little loss, is the plasmon at 10.67 eV.", "For light polarised across c, the ε₂ of the transitions between bands is already over 1 at 0.3 eV, the lowest energy that is looked at, so no onset is given. A clear window, in which it stays under 1 just above the plasmon, is looked for only where the plasmon lies under 5 eV.", "At 633 nm, by axis, ε is −3.3 + 21i across c and −16 + 27i along c. Depending on the polarisation, it reflects 58% across c and 71% along c, a contrast of 13 points.", "The absorption of a small sphere of it in water has no strong, clear peak between 0.5 and 5 eV, but rises to 64 μm² per μm³ by 5 eV. The sphere's plasmon needs ε₁ near −3.5 and a small ε₂.", "From 0.3 eV, the lowest energy that is looked at, to 0.79 eV, ε₁ is negative for one polarisation and positive for another, and that is the widest of several such stretches. But to count as hyperbolic it has to be larger in size than ε₂ in both, and no such range is 0.05 eV wide. Within that stretch it comes nearest at 0.30 eV, where ε is −32 + 152i across c and 33 + 90i along c."]}, "run_times": {"this_property": ["r²SCAN single point with independent-particle optics (12 atoms, 256 k-points, 233 bands, k·p interpolation between the k-points): 2.9 min on 4 vCPUs (AMD EPYC)."]}}